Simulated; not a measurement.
{"fragment": "H", "formula": "H", "covered_by": "Cl*, 6 in the cell, or 5.6 a nm²", "face": "Rh(211)", "about": "Part of a network of reactions for the thermal atomic layer deposition of Rh on itself. The slab was cut from the crystal at rev-vdW-DF2's lattice (a = 3.811 Å), and is 8.4 Å thick, with its lowest 50% of atoms held. It has (111) terraces three atoms wide, between (100) steps. In rev-vdW-DF2's tests of this slab with Cl, CO and an adatom, a finer k-mesh than the energies' moved an energy of adsorption by up to 0.02 eV (1.3%), a wider cell (where the site was the same) by 0.006 eV (0.4%), and more held layers by 0.03 eV (1.7%), where the percentages are of those energies' mean size. The clean slab has no moment in rev-vdW-DF2, but r²SCAN+rVV10 has a magnetic state that is 2 meV an atom lower, which isn't used.", "method": "Plane-wave PAW DFT in our DFT code. rev-vdW-DF2 made the structures and vibrations, from starts that learned potentials proposed, and r²SCAN+rVV10, optB88-vdW and RPBE are single points on those structures. optB88-vdW is close kin to rev-vdW-DF2, so their agreement shows little. RPBE has no dispersion, so it binds large fragments too weakly, to the slab and to each other. A star marks what is adsorbed. Energies are electronic, with no zero-point energy unless they say so. PET-MAD ran with D3 dispersion. The slab is Rh72, with its lowest 36 atoms held, in a cell of 1.07 nm² by 22.5 Å, with a dipole correction. Its k-mesh is 2×2 shifted for structures and 3×3 for energies, which are extrapolated from a Gaussian smearing of 0.2 eV. Each energy had a search for lower electronic states. rev-vdW-DF2's also tested for a magnet, and the other methods have spin only where it found one. In a bond or a structure the slab's atoms are marked (s) and the layer's (l), and z is from the slab's highest atom under the layer alone. Atoms count as bonded within 1.22 times the sum of their covalent radii plus 0.1 Å, and hollows of different stacking aren't told apart. Wavenumbers are with the slab held still, so by the reduced mass the stretch of a bond to one of its atoms is too low, by up to about half where that atom is much the lighter. The layer is held still too, so the stretch of a heavy atom's bond to one of its light atoms can be several times too low. The layer's copies are spectators, and whatever the equation names is added to them. Every structure has that same count, which stay whole on the slab but are arranged anew, and its energy is taken against the layer alone, as its own search arranged it, which needn't be the lowest way. What is added can squeeze the spectators into the rest of a small cell, which can cost more than on a wide face at this coverage. Only a metal atom that is added, bare or in a complex, may bond to spectators, and not if one of its ligands is their like. Any other bond to one counts as another species, and so as another step. Whether such a layer would form, or last at a process's temperature, isn't tested here.", "the_layer_alone_in_rev-vdW-DF2": {"copies_by_their_bonds": {"Cl to 3 Rh": 3, "Cl to 2 Rh": 3}}, "known_errors": ["Against 9 binding energies of H, O and small molecules on Ru, Rh and Ir, derived from measurements, the mean absolute error was 0.33 eV (29% of the mean size) in rev-vdW-DF2, 0.49 (43%) in r²SCAN+rVV10, 0.33 (29%) in optB88-vdW and 0.29 (25%) in RPBE. In rev-vdW-DF2, all of them were too strong. RPBE's error is mostly that of NH₃ and two alkanes, which it binds too weakly or not at all. In rev-vdW-DF2, 7 differences between them of over 0.2 eV (0.61 on average) were 25% off, and 100% had the right sign. So rev-vdW-DF2 missed our pass mark (0.2 eV and 25%, with differences under 50% off and 85% right in sign). Trends between faces are barely tested. No measured case had a halogen, a precursor or a large ligand, or was on Mo or a compound.", "That check is of clean faces. Among spectators only two values were checked, water's binding among O on Ru and CO's barrier to burning among O on Rh (with 0.44 of a layer, against the measured 0.5), and the mean absolute error was 0.18 eV (20% of the mean size) in rev-vdW-DF2, 0.33 (37%) in r²SCAN+rVV10, 0.18 (21%) in optB88-vdW and 0.27 (30%) in RPBE. These are too few for a pass.", "A lower arrangement may exist. A fragment that is no step's reactant has seldom had such a start.", "Of 161 random states and tops on covered faces, a search twice as long from another seed found one lower by over 0.1 eV for 29 (18%), by 1.12 eV at most, and only a higher one for 25. It found one for 1 of the 2 that had none.", "In 14 random cases with no spin in the narrower cells, VASP's r²SCAN+rVV10 gave the saddles' heights over their two ends within 0.008 eV of this program's on average (1.0% of their mean size), and 0.04 eV at worst."], "search": "The learned potential PET-MAD relaxed 68 starts, and then 32 changes to the lowest. Some were set aside, as it bonded to a spectator (3 starts). Another learned potential relaxed the lowest again. DFT relaxed 5 of the proposed structures.", "reaction": "0.5 H2(g) → H*", "its_energy_eV": {"covered": {"rev-vdW-DF2": -0.38, "r²SCAN+rVV10": -0.49, "optB88-vdW": -0.34, "RPBE": -0.23, "range": "0.26 eV, 72% of their mean size (0.15 eV without RPBE)", "signs": "agree"}, "clean": {"rev-vdW-DF2": -0.56, "r²SCAN+rVV10": -0.68, "optB88-vdW": -0.52, "RPBE": -0.43}}, "rise_from_the_clean_face_eV": {"rev-vdW-DF2": 0.18, "r²SCAN+rVV10": 0.19, "optB88-vdW": 0.18, "RPBE": 0.2, "range": "0.02 eV, 11% of their mean size (0.01 eV without RPBE)", "signs": "agree"}, "in_rev-vdW-DF2": {"bonded": "H to 2 Rh", "bonded_on_the_clean_face": "H to 2 Rh", "bonds_to_the_slab_Å": {"H1–Rh(s)": [1.73, 1.74]}, "bader_charge_e": -0.1, "work_function_eV": {"the_layer_alone": 5.68, "with_it": 5.7}, "wavenumbers_cm-1": "286 1129 1355", "to_the_nearest_spectators_Å": ["H1–Cl(l) 2.90", "H1–Cl(l) 3.04", "H1–Cl(l) 3.50"], "structure_Å": "H1 0.00 0.00 0.77; Rh(s) -1.54 0.27 0.03; Rh(s) 0.55 -1.47 0.01; Cl(l) 2.11 -1.74 1.75; Cl(l) -2.28 1.76 1.77; Cl(l) -3.06 -1.64 1.21"}, "run_times": ["a search for a fragment's layers with the learned potential PET-MAD (90 atoms): 3,252 s on 16 vCPUs (AMD EPYC).", "anneals by molecular dynamics, and relaxations with a learned potential, and not DFT (78 atoms): 102 s on one shared H100.", "relaxations with a learned potential, and not DFT, 2 runs (78 to 79 atoms): 1 s each on one shared H100.", "rev-vdW-DF2 relaxation of a slab in our DFT code, 9 runs (78 to 79 atoms): 54 to 139 s each on 16 vCPUs (AMD EPYC, Intel Xeon).", "rev-vdW-DF2 single point on a slab in our DFT code, with a search for lower electronic states, 5 runs (78 to 79 atoms): 28 to 529 s each on 16 vCPUs (AMD EPYC, Intel Xeon).", "a search for a fragment's poses with the learned potential PET-MAD (73 atoms): 53 s on 16 vCPUs (AMD EPYC).", "a search for a fragment's poses among spectators with the learned potential PET-MAD (79 atoms): 201 s on 16 vCPUs (Intel Xeon).", "r²SCAN+rVV10 single point on a slab in our DFT code, with a search for lower electronic states, 2 runs (78 to 79 atoms): 156 to 194 s each on 16 vCPUs (AMD EPYC).", "optB88-vdW single point on a slab in our DFT code, with a search for lower electronic states, 2 runs (78 to 79 atoms): 44 to 68 s each on 16 vCPUs (AMD EPYC).", "RPBE single point on a slab in our DFT code, with a search for lower electronic states, 2 runs (78 to 79 atoms): 46 to 53 s each on 16 vCPUs (AMD EPYC).", "rev-vdW-DF2 force constants of an adsorbate by finite differences in our DFT code (79 atoms): 145 s on 16 vCPUs (Intel Xeon)."]}